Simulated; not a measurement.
{"formula": "RbSc(SeO3)2", "space_group": "P6_3mc", "property": "relaxed structure and ground state", "method": {"name": "MS2", "program": "VASP 6.6.1", "in_general": "The crystal is relaxed with density functional theory in VASP, a plane-wave PAW code, using MS2, a meta-GGA functional, with spin. DFT starts from a learned potential's guess (PET-MAD or PET-OMat) where that lies near the starting structure, and from the starting structure too where the guess goes far. A few collinear magnetic orders are tried wherever a moment survives, and the relaxation keeps the starting symmetry unless such an order lowers it. All this is at 0 K, for perfectly ordered crystals, without zero-point energy, spin–orbit coupling, a Hubbard U or long-range dispersion forces. VASP gives the energies, forces and stresses, and our own optimiser moves the atoms and the cell, with the stress corrected for the finite cutoff. In our tests, runs on one structure settled in states up to 0.17 eV per atom apart, and volumes were up to 8% too small."}, "structure": {"cell": {"a": 5.619, "c": 12.393}, "sites": [["Rb", "2b", "1/3", "2/3", 0], ["Sc", "2b", "1/3", "2/3", 0.3085], ["Se", "2a", 0, 0, 0.343], ["Se", "2b", "1/3", "2/3", 0.6532], ["O", "6c", 0.1563, 0.8437, 0.4073], ["O", "6c", 0.4912, 0.5088, 0.7114]], "relaxed_in": "MS2", "starting_structure": "a measured one from the Crystallography Open Database", "before_relaxation": {"space_group": "P6_3mc", "cell": {"a": 5.593, "c": 12.233}, "sites": [["Rb", "2b", "1/3", "2/3", 0], ["Sc", "2b", "1/3", "2/3", 0.31], ["Se", "2a", 0, 0, 0.346], ["Se", "2b", "1/3", "2/3", 0.6551], ["O", "6c", 0.1559, 0.8441, 0.4097], ["O", "6c", 0.4894, 0.5106, 0.7129]]}}, "values": {"volume_Å3_per_atom": 16.94, "density_g_per_cm3": 3.77, "formation_energy_eV_per_atom": -1.821, "band_gap_eV": 4.69, "least_direct_gap_eV": 4.71, "magnetic_order": "none"}, "measured": ["Measured at 298 K: a = 5.593 Å and c = 12.233 Å (Song and Ok, Inorganic Chemistry, 2015; COD 4342920). The relaxed volume is 2.2% larger. In the measured cell, the relaxed fractional coordinates put every atom within 0.03 Å of its measured place."], "notes_on_the_results": {"notes": ["Relaxed RbSc(SeO₃)₂: space group P6_3mc, 20 atoms in the primitive cell, 16.94 Å³ per atom, 3.77 g/cm³", "Neighbours: Rb has 9 O (6 at 3.04 and 3 at 3.13 Å). Sc has 6 O (3 at 2.09 and 3 at 2.11 Å) [ScO₆ octahedron]. Se1 has 3 O at 1.72 Å [SeO₃ trigonal pyramid]. Se2 has 3 O at 1.70 Å [SeO₃ trigonal pyramid]. O1 has 1 Se at 1.72 Å, 1 Sc at 2.11 Å (Se–O–Sc 117°) and 2 Rb at 3.04 Å. O2 has 1 Se at 1.70 Å, 1 Sc at 2.09 Å (Se–O–Sc 170°) and 1 Rb at 3.13 Å. The shortest Rb–Sc distance is 3.82 Å.", "Formation energy: −1.821 eV per atom, from bcc Rb (space group Im-3m), hcp Sc (space group P6_3/mmc, ferromagnetic in MS2, unlike the real metal), trigonal Se (space group P3_121) and O₂ molecules.", "Magnetism: no moments survive from a start with parallel spins.", "Band gap (MS2): 4.69 eV, indirect, from a point near k = (0.12, 0.04, 0) to A. The least direct gap is 4.71 eV, at Γ. Here k is in the reciprocal axes of the conventional cell."]}, "run_times": {"this_calculation": ["VASP, MS2 single point, 2 runs (20 atoms): 4.4 min (81 k-points) and 4.8 min (32 k-points, spin-polarised, light settings) on 4 vCPUs (Intel Xeon).", "The learned potential PET-OMat, finite-difference Hessian to precondition DFT's relaxation (20 atoms): 10 s on 4 vCPUs (AMD EPYC).", "VASP, MS2 relaxation (20 atoms, 32 k-points, 3 steps): 11 min on 4 vCPUs (Intel Xeon).", "VASP, MS2 single point with band energies (20 atoms, 32 k-points, bands at 55 k-points): 23 min on 4 vCPUs (AMD EPYC).", "Together these used 2.9 vCPU-hours."]}}